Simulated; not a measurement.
{"formula": "Ti2W2Rh", "space_group": "I4/mmm", "property": "optical response and colour of a metal", "method": {"name": "r²SCAN", "program": "dft", "known_error": "In our tests on 21 metals, its reflectance near 633 nm missed the measured one by 4 percentage points in the median, but by 19 to 28 in copper, TiN and AuAl₂, and in an earlier test by 38 in VN."}, "notes": ["The spectrum is that of independent particles, without local fields or spin–orbit coupling. The free electrons' damping isn't calculated, but taken as 0.1 eV. The transitions between bands are smeared by 0.1 eV, and their lifetimes, which would smooth peaks and dips, are left out.", "A reflectance is a flat surface's at normal incidence, and the colour is that of its mirror reflection in daylight. They and ε are means over polarisations. The film is free-standing and has that mean ε, and the sunlight is AM1.5G. The sphere is far smaller than the wavelength, and a value for a range is a mean over photon energy.", "The lowest plasmon is taken as the first energy at which ε₁ rises through zero with an ε₂ under 2, or under 5 if that zero is sharp. The strongest peak of energy loss can lie far higher. Over 8 eV ε₁ often grazes zero, so the plasmon can be many eV wide, and another zero could have counted. Its energy hasn't been tested against measurement."], "structure": {"cell": {"a": 3.125, "c": 15.757}, "sites": [["Ti", "4e", 0, 0, 0.4014], ["W", "4e", 0, 0, 0.2017], ["Rh", "2a", 0, 0, 0]], "relaxed_in": "r²SCAN", "starting_structure": "a guess, made by putting other elements into another crystal's structure, and relaxing or resizing it with learned potentials"}, "values": {"unscreened_plasma_energy_of_free_electrons_eV": 3.97, "least_unscreened_plasma_energy_over_polarisations_eV": 2.42, "polarisation_of_plasmon_and_onset": "across c", "lowest_plasmon_eV": 14.02, "interband_onset_eV": null, "reflectance_percent": {"450 nm": 56, "550 nm": 60, "633 nm": 61, "650 nm": 61}, "permittivity_at_633_nm": {"ε1": 0.88, "ε2": 32}, "interband_ε2": {"0.5 eV": 59, "0.75 eV": 51, "1 eV": 48, "1.25 eV": 42, "1.5 eV": 40, "2 eV": 32, "3 eV": 19, "5 eV": 15}, "colour_CIELAB": {"L*": 82, "a*": 0, "b*": 3, "C*": 3}, "sunlight_absorbed_by_an_opaque_piece_percent": 38, "daylight_through_a_10_nm_film_percent": 15, "width_of_hyperbolic_range_eV": 0.0, "absorption_of_a_small_sphere_in_water_um2_per_um3": {"400 to 700 nm": 10, "700 to 1350 nm": 3.2}, "mean_interband_ε2_from_800_to_2500_nm": 47}, "ground_state": {"method": "r²SCAN", "program": "dft", "energy_above_hull_meV_per_atom": 0, "magnetic_order": "none"}, "notes_on_the_results": {"notes": ["The free electrons' plasma energy is 3.97 eV (4.5 across c and 2.4 along c). The plasmon is given for light polarised across c, where the crystal conducts best. That polarisation's ε₁ first rises through zero at 0.81 eV, but with an ε₂ of 53 that is too damped to count as a plasmon. The lowest zero that is sharp, or has little loss, is the plasmon at 14.02 eV.", "For light polarised across c, the ε₂ of the transitions between bands is already over 1 at 0.3 eV, the lowest energy that is looked at, so no onset is given. A clear window, in which it stays under 1 just above the plasmon, is looked for only where the plasmon lies under 5 eV.", "At 633 nm, by axis, ε is −1.0 + 31i across c and 4.6 + 36i along c.", "The absorption of a small sphere of it in water has no strong, clear peak between 0.5 and 5 eV, but rises to 34 μm² per μm³ by 5 eV. The sphere's plasmon needs ε₁ near −3.5 and a small ε₂.", "From 2.72 eV to 3.35 eV, ε₁ is negative for one polarisation and positive for another, and that is the widest of several such stretches. But to count as hyperbolic it has to be larger in size than ε₂ in both, and no such range is 0.05 eV wide. Within that stretch it comes nearest at 2.86 eV, where ε is −3.0 + 21i across c and 2.6 + 18i along c."]}, "run_times": {"this_property": ["r²SCAN single point with independent-particle optics (5 atoms, 800 k-points, 49 empty bands, k·p interpolation between the k-points): 11 min on 4 vCPUs (AMD EPYC)."]}}